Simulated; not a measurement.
{"formula": "PoS", "space_group": "P1", "property": "spin–orbit splittings at the band edges", "method": {"name": "r²SCAN with spin–orbit coupling", "program": "dft", "known_error": "In our tests on 11 semiconductors with no atom heavier than tellurium, r²SCAN's split-off energies were typically 5% under the measured ones (in Carrier and Wei, arXiv:cond-mat/0403409), while its gaps are usually too narrow, and its spin splittings have had only one test against measurement (Sakano et al., arXiv:1205.3005)."}, "notes": ["The bands, and so the gap, were made self-consistent with spin–orbit coupling, with no atom moved.", "Coordinates of k are in the reciprocal axes of the conventional cell.", "The remaining notes are on the crystal's structure and ground state.", "Rough estimates, from structures that learned potentials relaxed, put some other structures of this formula higher, and DFT didn't calculate them.", "Nearly all the compounds of Po from which the hull is built are copies of like elements' compounds, so a missing competing phase is likelier than usual.", "The ground state's two gaps alone don't show whether spin–orbit coupling has inverted the bands.", "Without spin–orbit coupling, the gap in r²SCAN+rVV10 of a compound of Pb, Bi or Po can be far wider than the real one, as it is in PbTe and Bi₂Te₃.", "With spin–orbit coupling a gap in r²SCAN+rVV10 is usually too narrow, unless the bands are inverted, so it needn't be nearer the real one than the gap without."], "caution": "Some of these results are doubtful; see the notes after them.", "values": {"r²SCAN_gap_without_the_coupling_eV": 0.8, "r²SCAN_gap_with_the_coupling_eV": 0.36, "valence_top_at": "near k = (0.15, −0.34, 0.45)", "conduction_bottom_at": "near k = (0.04, 0.04, 0.14)", "valence_spin_splitting_meV": 110, "conduction_spin_splitting_meV": 110, "conduction_spin_splitting_coefficient_α_eV_Å": 1.1}, "structure": {"cell": {"a": 4.104, "b": 4.424, "c": 10.712, "alpha": 88.86, "beta": 89.45, "gamma": 63.56}, "sites": [["Po", "1a", 0, 0, 0], ["Po", "1a", -0.0056, 0.984, 0.5287], ["Po", "1a", 0.6769, 0.6835, 0.3382], ["S", "1a", 0.4402, 0.2094, 0.6993], ["S", "1a", 0.4628, 0.1716, 0.1673], ["S", "1a", 0.6343, 0.8254, 0.8338]], "relaxed_in": "r²SCAN+rVV10", "starting_structure": "a guess, made by putting other elements into another crystal's structure, with its cell estimated from like compounds, by learned potentials and a fit to DFT's volumes"}, "ground_state": {"method": "r²SCAN+rVV10", "program": "dft", "energy_above_hull_meV_per_atom": 7, "magnetic_order": "none"}, "notes_on_the_results": {"notes": ["In so narrow a gap the coupling may have inverted the bands, which this calculation doesn't check.", "r²SCAN's gap with the coupling, 0.36 eV, is well under HSE06's with spin–orbit coupling, 0.63, which can make the spin splittings many times too large.", "Without the coupling, the conduction edge at Γ has three levels within 742 meV. With it, the second pair of levels there lies 726 meV higher than the first, and the third 1.22 eV higher. The closest fit to one threefold level has a split-off energy of 801 meV. That doesn't count as a value, since levels so far apart may be unrelated, and fit by chance.", "Without the coupling, the valence edge isn't a threefold level that lies clear of the other bands, so it gets no split-off energy.", "Spins at the valence edge: the band's two branches lie 115 meV apart. The edge is a valley away from the k-points at which time reversal makes them meet, so it has no linear coefficient. Of such points the band comes nearest to the edge at the zone-boundary point k = (0, 0.5, 0), 158 meV lower, near which its branches part by 2αk, with α of 0.51 eV Å roughly along [3 1 1], 0.40 along [1 3 −2], and 0.14 at right angles to both.", "Spins at the conduction edge: the band's two branches lie 115 meV apart. The edge lies 0.105 Å⁻¹ from Γ, where time reversal makes them meet, and 44 meV lower than the band there. Near Γ they part by 2αk, with a linear coefficient α of 1.10 eV Å roughly along [3 1 0], 0.55 roughly along [2 −3 0], and 0.18 at right angles to both. The edge's offset is partly in a direction with less splitting, and parts the levels only as 0.058 Å⁻¹ would at the largest α. The spins mix Rashba's pattern with Dresselhaus's. Their component along any one axis makes up at most 80% of their squared length, with each direction of k weighted by its splitting squared. Rashba's pattern makes up 15% of the spins' squared length, with the same weights."]}, "run_times": {"this_property": ["r²SCAN single point, 2 runs (6 atoms): 20 s (60 k-points) and 84 s (252 k-points) on 4 vCPUs (Intel Xeon).", "r²SCAN single point with band energies, 2 runs (6 atoms, 160 k-points): 25 s (bands at 137 k-points) and 46 s (bands at 411 k-points) on 16 vCPUs (Intel Xeon).", "r²SCAN single point with band energies (6 atoms, 160 k-points, bands at 51 k-points): 64 s on 4 vCPUs (Intel Xeon).", "r²SCAN+SOC single point with band energies (6 atoms, 96 k-points, with a search for the band edges over many further k-points): 9.8 min on 16 vCPUs (Intel Xeon).", "Together these used 3.1 vCPU-hours."]}}